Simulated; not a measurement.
{"film": "amorphous In–Ga–Zn oxide (In:Ga:Zn = 2:1:1)", "defect": "one added H", "method": "Plane-wave PAW DFT in VASP 6.6.1, with the potentials In_d, Ga_d_GW, Zn, O and H, at 450 eV, in a periodic amorphous cell of about 72 metal atoms, made self-consistent at the one k-point (¼, ¼, ¼). Each run begins with a rough one in PBEsol, which in a charged cell gives a BRMIX warning, as it starts from neutral atoms. Every run is a single point at a structure that r²SCAN relaxed in our DFT code, in a cell that a learned potential had quenched. A defect's structure is a minimum from a search about one site. It needn't be the lowest there, nor its charge the stable one. The cell has one defect for about 100 O, and a uniform background cancels any charge. Its O are matched to the perfect film's by the least movement, which also names any vacant site, and a distance from the defect is from the nearest of that site and its H. r²SCAN and LAK are meta-GGAs, and HSE06 is a screened hybrid. A shift is a core electron's binding energy, as XPS sees it, less its element's mean in the perfect cell. An initial-state shift has no hole, and is that of the depth of r²SCAN's 1s level, for the metals too. A shift with the hole comes from the cost in total energy of taking an electron from one atom's O 1s, In 3d, Ga 2p or Zn 2p shell and out of the cell, while the valence electrons relax, without spin, and the atoms and the other core electrons are held. That cost less the 1s level's depth is set against its mean over eight O, or two atoms of that metal, drawn at random from the perfect cell, and the difference is added to the initial-state shift. A defect's cell is aligned with the perfect one on the levels of the half of the atoms that lie furthest from the defect. The atoms described are any hydroxyl's O, the nearest metal to any H on metal and, where electrons are trapped, the nearby metal or pair of metals whose spheres gain most s electrons in r²SCAN. Beside an H, those must also match the metals that hold the electrons in our DFT code. If that leaves no O or no metal, the most changed one is added, which is that within 4 Å whose 1s level the defect moves most, up or down. In, Ga and Zn count as bonded to O within 2.65, 2.35 and 2.5 Å, and to H within 2.45, 2.2 and 2.25, and H to O within 1.3.", "film's_making": "The film is modelled by 8 cubic, periodic and stoichiometric cells of 171 atoms, with no surface and no hydrogen of their own. A learned potential cooled each from a melt, at 10 K/ps from 1,900 to 700 K, at no pressure. r²SCAN relaxed the cells to zero pressure, though a cube keeps a shear stress of about 1 GPa, and aged them: it put a vacancy (neutral, and +2) or a proton at each O, or a hydride beside each metal atom, relaxed, undid that and relaxed again, and kept any form that was over 0.04 eV lower with no O–O or metal–metal bond. A wider search can still find lower ones. A sputtered or ALD film isn't made so, and its structure may differ.", "known_errors": "An initial-state shift can have the wrong sign beside a defect: in our first 450 or so defects, r²SCAN's hole added 0.4 to 1.0 eV at a hydroxyl, and took 0.3 to 1.0 eV from a metal with trapped electrons, 0.2 ± 0.1 from a hydride's metal and 0.1 ± 0.2 from an O beside a vacancy. Beside a charged defect that was alone, with no free carriers, the shifts would be roughly 0.2 eV higher for each positive charge and lower for each negative one, which can be 100% of them, and that isn't added. The few drawn atoms leave the zero of the shifts with a hole unsure by about 0.04 eV, or 8% of a shift of 0.5 eV. In five defects' cells, a cutoff of 600 eV or four k-points moved r²SCAN's shifts by at most 0.01 eV, or 2% of their mean size. Between gases, such shifts were within about 5% of those of PySCF with all electrons, though each metal had only two or three gases. No larger cell was tried, and no second code has repeated a film.", "lab_check": "Against hydroxyls' measured O 1s shifts in eight crystalline hydroxides and oxyhydroxides, r²SCAN's were 14% (0.16 eV) off on average, mostly too small, which passes our bar of 25%. LAK's and HSE06's were 12% off. In amorphous InGaZnO₄, ZnGa₂O₄ and ZnAl₂O₄, seven separations of O 1s from a metal's line, less the same in that metal's own oxide, were 92% (0.23 eV) off in r²SCAN, which misses that bar, though the sources themselves scatter by 0.1 to 0.3 eV. The shifts of metal–metal bonds in GaSe and InSe had the right sign and were 33% too small, but are too few for a test. No shift at a vacancy or a hydride was checked.", "series": "XPS shifts: added H atoms in amorphous In–Ga–Zn oxide (In:Ga:Zn = 2:1:1)", "cell": {"name": "cell 4, site 132", "atoms_with_no_defect": "In36 Ga18 Zn18 O99", "side_Å": 13.0, "film's_density_g/cm³": 6.1}, "charge": "−1", "hydrogen_is": "H on metal", "atoms_within_4_Å_of_the_defect_or_described_below,_by_their_numbers_in_this_cell,_xyz_in_Å": "H 171: 0.00 0.00 0.00; Zn 59: 0.33 0.07 -1.65; In 25: 1.30 0.83 1.14; O 103: -0.72 1.75 -1.60; O 78: -0.11 -0.54 2.43; In 19: -1.71 1.96 0.17; O 135: 2.17 -0.99 -1.06; Zn 57: -1.44 -1.63 1.54; O 122: -0.22 2.20 1.68; O 166: -0.45 -1.56 -2.33; O 125: -2.37 0.56 1.55; O 132: -0.77 -2.80 0.02; In 10: 0.96 -2.66 -1.09; O 95: 2.40 1.89 -0.49; Zn 67: -2.15 -1.85 -1.25; O 170: 2.64 -0.67 1.78; O 113: 1.40 0.96 -3.03; Zn 64: 1.05 2.67 -1.99; O 120: -3.17 -1.68 0.45; In 16: -1.32 0.92 3.37; Zn 66: 1.46 -1.37 3.23", "about_this_form": ["This form came from a search for H on metal, which usually isn't the lowest at this charge: in r²SCAN a hydroxyl beside a metal–metal bond is often lower."], "atoms": [{"line": "O 1s of atom 135", "is": "the most changed O within 4 Å", "neighbours_(and_how_many_O_each_metal_has)": "In at 2.05 Å (5 O), In at 2.15 Å (5 O), Zn at 2.20 Å (4 O), In at 2.23 Å (6 O)", "from_the_defect_Å": 2.61, "in_the_perfect_film": "Zn at 2.00 Å (4 O), In at 2.07 Å (5 O), In at 2.19 Å (6 O), In at 2.44 Å (6 O)", "moved_from_there_Å": 0.73, "initial-state_shift_in_r²SCAN_eV": -0.45, "of_which_the_change_from_the_perfect_film_eV": -0.53, "shift_with_the_hole_eV": {"r²SCAN": -0.47, "LAK": -0.49, "HSE06": -0.47}}, {"line": "Zn 2p of atom 59", "is": "the nearest metal to an H on metal", "neighbours": "O at 1.92, 1.96, 1.99 and 2.20 Å; H at 1.69 Å; nearest metal Zn at 2.73 Å", "from_the_defect_Å": 1.69, "in_the_perfect_film": "O at 1.86, 1.89, 1.94 and 2.00 Å; nearest metal Zn at 2.78 Å", "moved_from_there_Å": 0.41, "initial-state_shift_in_r²SCAN_eV": 0.11, "of_which_the_change_from_the_perfect_film_eV": 0.1, "shift_with_the_hole_eV": {"r²SCAN": -0.19, "LAK": -0.24, "HSE06": -0.22}}], "other_atoms_within_4_Å": {"columns": "the atom (and its neighbours), its distance from the defect in Å, its initial-state shift in r²SCAN, and the change in that from the perfect film, in eV", "rows": ["In 25 (5 O and 1 H, was 6 O) 1.91 0.16 -0.06", "O 103 (In2Zn2) 2.48 0.04 -0.25", "O 78 (In2Zn2) 2.49 -0.59 -0.40", "In 19 (5 O, was 6 O) 2.60 0.00 0.18", "Zn 57 (5 O, was 4 O) 2.67 -0.03 -0.09", "O 122 (In3Zn, was In2Zn) 2.78 -0.29 0.07", "O 166 (In2Zn2) 2.84 -0.02 -0.11", "O 125 (In3Zn, was In3) 2.88 -0.33 0.01", "O 132 (InGaZn2) 2.90 0.24 -0.01", "In 10 (5 O) 3.03 -0.14 -0.16", "O 95 (InGaZn, was In2GaZn) 3.09 -0.07 -0.19", "Zn 67 (5 O) 3.10 -0.28 0.02", "O 170 (In2GaZn) 3.26 0.02 -0.11", "O 113 (In2Zn2) 3.48 -0.27 0.00", "Zn 64 (5 O) 3.49 0.07 -0.08", "O 120 (In2Zn2) 3.61 -0.20 -0.08", "In 16 (6 O, was 5 O) 3.74 -0.25 -0.39", "Zn 66 (4 O) 3.80 -0.60 -0.13"]}, "initial-state_shifts_in_r²SCAN_of_the_cell's_99_O": {"mean_change_from_the_perfect_film_of_the_11_within_4_Å_eV": -0.15, "greatest_eV": {"here": 0.82, "at_the_same_sites_in_the_perfect_film": 0.82}, "number_over_+0.8_eV": {"here": 1, "at_the_same_sites_in_the_perfect_film": 1}}, "rough_addition_to_the_shifts_beside_the_defect_if_it_were_alone,_with_no_background_or_free_carriers,_as_a_point_charge_in_the_film's_calculated_static_permittivity_eV": -0.19, "mean_seconds_for_one_hole_on_16_vCPUs,_with_the_last_two_starting_from_r²SCAN's_orbitals": {"the start in PBEsol": 354, "r²SCAN": 673, "LAK": 709, "HSE06": 3814}, "run_times": ["r²SCAN ground state, with core levels and field gradients, in VASP, 2 runs (171 to 172 atoms): 772 to 788 s each on 16 vCPUs (AMD EPYC, Intel Xeon).", "single points with a core hole in r²SCAN, then LAK, then HSE06, in VASP, 2 runs (172 atoms): 5,518 to 5,586 s each on 16 vCPUs (AMD EPYC, Intel Xeon).", "LAK ground state, with core levels and field gradients, in VASP (172 atoms): 1,165 s on 16 vCPUs (Intel Xeon).", "HSE06 ground state, with core levels and field gradients, in VASP (172 atoms): 4,391 s on 16 vCPUs (Intel Xeon)."]}